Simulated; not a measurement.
{"formula": "Co3Ga2Ge2", "space_group": "Immm", "property": "phonon-limited electrical resistivity", "method": {"name": "An attempt at harmonic phonons and their coupling to the electrons by linear response in r²SCAN, without spin–orbit coupling, and then at the Boltzmann equation, whose result our own script scales to the converged plasma energy", "program": "dft", "known_error": "In our tests it gave 0.35 to 1.6 times the measured resistivities of 37 compounds, and typically 0.85 times."}, "notes": ["The remaining notes are on the crystal's structure and ground state.", "r²SCAN puts the magnetic metals Cr, Fe and Co too low in energy beside many of their compounds, so one that has been made can seem unstable, most of all where that element is among its competing phases.", "r²SCAN can give a metal moments that are too large, or that the real one lacks, and can choose the wrong order."], "caution": "Some of these results are doubtful; see the notes after them.", "structure": {"cell": {"a": 3.947, "b": 4.059, "c": 11.35}, "sites": [["Co", "2a", 0, 0, 0], ["Co", "4i", 0, 0, 0.2396], ["Ga", "4j", 0.5, 0, 0.3833], ["Ge", "4j", 0.5, 0, 0.1244]], "relaxed_in": "r²SCAN", "starting_structure": "a calculated one from the Alexandria database"}, "values": {"resistivity_300K_microohm_cm": null}, "ground_state": {"method": "r²SCAN", "program": "dft", "energy_above_hull_meV_per_atom": 57, "magnetic_order": "ferromagnetic"}, "notes_on_the_results": {"notes": ["No value is given. The ground state has moments, which a run in PBEsol didn't keep, and this calculation is of the crystal without them.", "The run's numbers follow all the same. They may be far off.", "The DFT code relaxed the crystal again in r²SCAN, where its volume is 0.9% smaller and its cell's proportions change by 3%. Linear response gave its harmonic phonons and their coupling to the electrons, on a mesh that stands for a supercell 11 Å wide. The electrons' smearing of 0.4 eV, with which the phonons were calculated, can hide a weak charge-density wave. For the sums over the Fermi surface, the phonons and their coupling were interpolated onto a much denser mesh.", "By the Boltzmann equation, phonons give a perfect crystal 19.7 μΩ cm at 300 K, as the inverse of its mean conductivity. It is 16.4 along a, 16.0 along b and 34.7 along c.", "Carriers, in r²SCAN: a plasma energy of 3.79 eV, 0.34 states per eV per atom at the Fermi level, and a root mean square speed of 0.45 × 10⁶ m/s. The plasma energy is a root mean square over directions. It is 4.40 along a, 4.02 along b and 2.76 along c. The density of states is averaged over much less than 0.1 eV, and a mean over that range differs from it.", "Scattering: λ = 0.25, and λ_tr = 0.25 with each collision counted by how much it turns the current. Half of λ_tr comes from phonons under 17.4 meV. The lifetime, by Drude's formula, is 17.3 fs.", "In μΩ cm, the resistivity is 1207 λ_tr over the square of the plasma energy in eV, times 0.95 for how fully 300 K excites the phonons, and times 0.97 for the rest: the current favours the states that scatter least, and the bands change within kT of the Fermi level. With only the temperature and the phonons' excitation changed, as in Ziman's formula, it rises by 0.365% per K at 300 K, and falls to 2.92 μΩ cm at 77 K, where that formula errs high. Half of the resistivity at 77 K comes from phonons under 15.8 meV.", "The mean free path, weighted by the current, is 9.50 nm. A square wire 8 nm wide along a, the best of three directions at right angles, would have 27.2 μΩ cm, if its walls scatter every electron diffusely. Wires in other directions may differ: in our two tests on cubic metals, they gave up to 7% more in NiAl, and about twice as much in ReO₃.", "By Drude's formula, the resistivity is scaled from the plasma energy on the Fermi surface's mesh to the converged one. The mean free path isn't scaled, and its change with the mesh isn't given. With an eighth of the points on the mesh for the Fermi surface, the resistivity comes out 1% higher, and the wire's differs by under 1%. The full mesh's density of states is within 3% of the converged one. The phonons' own mesh wasn't refined. The phonons were calculated directly at none of the wavevectors that would double the primitive cell, so an instability there could be missed."]}, "run_times": {"this_property": ["r²SCAN single point, 2 runs (7 atoms): 6 s (120 k-points) and 17 s (972 k-points) on 4 vCPUs (Intel Xeon).", "r²SCAN relaxation (7 atoms, 400 k-points, 6 steps): 24 s on 4 vCPUs (Intel Xeon).", "r²SCAN DFPT electron–phonon coupling with its ground state, Boltzmann resistivity and Eliashberg equations (7 atoms, 405 k-points, 15-point q-mesh, 7,680-point fine k- and q-mesh): 1.7 h on 60 vCPUs (Intel Xeon).", "Together these used 100 vCPU-hours."]}}